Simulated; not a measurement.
{"material": "amorphous SiO₂/largely crystalline HfO₂ with an oxide layer of 75% Sr and 25% La", "family": "dipole layers between amorphous silica and largely crystalline hafnia", "design": {"dopant": "La", "codopant": "Sr", "share": 75}, "added_cations_1e14_per_cm2": {"La": 1.81, "Sr": 5.44}, "method": "Learned potentials made this structure. NEP89 quenched the two films, and PET-MAD relaxed them, and then, with every mass set to 25 u, melted the middle of the stack at 5000 K, held it at 3200 K for 4.5 ps, cooled it to 1400 K in 9 ps and then to 100 K, and relaxed it. r²SCAN at 500 eV (PAW, Γ point, dipole correction) then relaxed it for up to 12 steps, towards 0.12 eV/Å. Atoms tagged 0 stayed where the potentials put them, and those tagged 2 moved as one body. The undoped stacks' and crystalline oxides' values were calculated beforehand in the DFT code, with the same PAW files. A threshold shift is the vacuum step of a blank, which is the same stack with a layer of HfO₂, less this stack's.", "check_against_measurements": "This method missed its check: for six elements, differences between mean shifts were 0.32 V off, where 0.25 was allowed and predicting no change gives 0.44. That supports a large change's direction, and not its size. The other quantities are unchecked. Measured with Sr alone, in other stacks: the most negative of five caps of unknown dose (Kirsch et al., Applied Physics Letters, 2008), whose shifts were 0.25 to 0.6 V in size (Sivasubramani et al., VLSI Symposium 2007).", "limits": "There is no silicon channel, gate metal or fixed charge, and the layer was put at the interface by hand. The potentials have no explicit long-range electrostatics. PET-MAD's energies favour large dipoles more than r²SCAN's do, so it probably exaggerates differences between layers. The slab's free faces can set its gap. The melt's height is fixed by an assumed volume for each oxide, which the added thickness mostly repeats.", "note": "This is one small glass. Its step scatters from glass to glass by 0.6 to 1.2 V, depending on the layer, so only the mean of many is a prediction. A state's shares are as the DFT code divides it among the atoms, and another division would give other shares.", "zero_of_the_shifts": "The blank only adds HfO₂ to HfO₂, which should shift nothing, yet its vacuum step lies 0.26 ± 0.05 V from that of the stack with no layer, for an unknown cause. So the zero of these shifts is unsure by about that much, and those from the blank were mostly more negative than the measured ones.", "threshold_shift_of_all_cells_V": {"mean": -1.017, "standard_error": 0.077, "cells": 128, "mean_from_the_stack_with_no_layer": -0.752}, "r2SCAN": {"vacuum_step_hafnia_less_silica_eV": -0.852, "slab_gap_eV": 4.116, "highest_filled_state_shares": {"O": 0.96, "Si": 0.01, "Hf": 0.0, "La": 0.01, "Sr": 0.02}, "lowest_empty_state_shares": {"O": 0.49, "Si": 0.01, "Hf": 0.42, "La": 0.02, "Sr": 0.06}, "threshold_shift_V": -0.793, "largest_force_left_eV_per_angstrom": 0.119, "dopants": {"La": {"effective_coordination_number": 5.51, "oxygen_bond_angstrom": 2.437, "share_of_its_oxygens_on_Si": 0.45, "share_of_its_oxygens_on_Hf": 0.64}, "Sr": {"effective_coordination_number": 4.6, "oxygen_bond_angstrom": 2.516, "share_of_its_oxygens_on_Si": 0.5, "share_of_its_oxygens_on_Hf": 0.54}}, "Si_O_Si_bridges": 42, "oxygens_on_one_Si": 12, "O_O_bonds": 0}, "structure_from_the_learned_potentials": {"cell_angstrom": [10.5, 10.5, 29.0], "elements": "O Si Si O O Si Si O O Si O O Si O O O O O Si O O O O O O O O O Si O O Si O O O Si Si O O O Si O O O Si O O Si O O Si Si Si O Si O O O O Si O O Si Si Si O Si Si O O O O O O Hf O Hf Hf O O O O Hf Hf O Hf O O O O O O Hf Hf O O Hf Hf O O Hf O O Hf Hf O O O O Hf Hf O O Hf O O Hf O O O O O Hf O O Hf O Hf O Hf O O O O Hf O O O Hf O O O O Hf La O Sr O Sr Sr Sr O Sr La O O O O O O Sr", "tags": "01110100000101101000111101010101000000001111011110100011100101011101100111221122212122111222121122112212222111121121112212121211122222121122112111111111111111111", "positions_angstrom": [[0.079, 10.281, 7.553], [7.503, 1.587, 13.949], [8.396, 5.372, 10.781], [1.059, 3.812, 9.773], [1.404, 2.57, 7.349], [7.114, 3.631, 8.91], [5.028, 10.358, 6.917], [2.867, 2.865, 5.239], [10.083, 4.404, 7.573], [9.795, 4.608, 5.962], [2.537, 8.238, 8.322], [7.121, 2.032, 12.395], [1.362, 2.436, 5.728], [7.56, 7.752, 13.152], [5.186, 0.83, 10.915], [9.0, 10.304, 5.394], [8.102, 6.903, 10.282], [5.268, 10.115, 8.497], [1.043, 3.939, 8.149], [8.203, 4.44, 5.61], [8.557, 9.179, 9.008], [4.948, 5.853, 11.837], [0.876, 10.441, 12.126], [0.702, 8.933, 9.977], [4.459, 1.349, 6.614], [7.301, 10.464, 13.974], [0.972, 0.906, 5.338], [3.773, 9.333, 10.701], [0.024, 10.211, 5.916], [1.855, 4.904, 12.085], [4.045, 9.175, 6.384], [6.128, 2.119, 11.152], [6.815, 3.069, 7.393], [0.403, 8.743, 5.394], [2.076, 5.134, 7.754], [9.358, 0.05, 8.606], [3.682, 5.298, 7.976], [0.218, 3.483, 5.201], [10.279, 6.094, 5.512], [7.656, 1.917, 5.275], [4.954, 4.868, 10.601], [7.414, 8.452, 15.677], [9.963, 5.391, 11.312], [4.996, 3.334, 11.308], [0.621, 7.326, 6.135], [6.054, 4.773, 9.39], [8.969, 1.827, 14.558], [5.152, 9.856, 10.124], [6.47, 9.017, 10.592], [2.228, 7.192, 5.924], [6.96, 8.872, 14.085], [4.264, 2.882, 6.085], [7.805, 0.562, 6.139], [8.265, 0.832, 7.684], [10.409, 9.913, 11.004], [6.941, 2.291, 9.787], [8.451, 4.362, 9.477], [6.435, 10.212, 6.135], [4.238, 3.925, 7.343], [0.964, 5.134, 10.772], [4.31, 6.599, 7.223], [1.357, 6.498, 10.005], [3.308, 7.849, 6.933], [1.88, 3.976, 13.499], [1.157, 7.758, 8.998], [9.946, 0.665, 9.987], [7.058, 3.302, 5.822], [7.995, 8.505, 10.394], [3.703, 5.216, 9.611], [5.545, 3.432, 5.206], [0.199, 7.421, 7.719], [5.32, 8.81, 14.051], [1.012, 6.209, 16.503], [2.206, 10.135, 16.475], [4.142, 3.79, 22.273], [0.26, 3.793, 23.748], [5.792, 9.183, 19.577], [1.352, 8.279, 16.166], [5.558, 5.545, 21.79], [3.028, 5.54, 21.985], [2.702, 0.289, 23.796], [4.337, 0.206, 20.163], [6.806, 2.039, 23.374], [3.068, 5.574, 15.944], [8.28, 5.54, 21.986], [6.807, 9.038, 23.374], [1.817, 1.866, 18.916], [4.031, 5.176, 17.881], [6.895, 7.672, 18.325], [7.952, 7.288, 23.797], [5.511, 3.793, 23.746], [5.555, 2.043, 21.788], [10.39, 4.585, 16.356], [1.557, 9.038, 23.375], [6.502, 2.523, 14.841], [3.016, 7.463, 17.434], [1.557, 5.539, 23.376], [4.144, 7.29, 22.275], [10.05, 8.491, 17.621], [9.926, 2.816, 17.562], [1.557, 2.039, 23.374], [0.261, 0.293, 23.747], [0.562, 4.401, 14.392], [9.394, 3.79, 22.274], [9.393, 7.292, 22.274], [0.26, 7.294, 23.75], [0.306, 2.044, 21.79], [9.713, 0.339, 19.964], [2.043, 3.862, 16.657], [8.49, 7.327, 17.064], [3.048, 3.45, 18.397], [3.029, 9.039, 21.986], [1.945, 2.424, 13.122], [5.617, 1.951, 19.67], [7.952, 0.289, 23.796], [4.505, 7.355, 20.102], [0.058, 8.952, 19.618], [1.737, 4.768, 19.303], [2.702, 7.287, 23.798], [3.028, 2.042, 21.985], [4.33, 1.889, 18.018], [8.279, 9.04, 21.986], [10.43, 2.141, 19.416], [2.703, 3.789, 23.799], [0.174, 8.72, 14.733], [9.392, 0.291, 22.272], [9.291, 5.624, 18.06], [3.054, 0.193, 18.233], [4.711, 9.547, 17.97], [4.142, 0.291, 22.273], [5.51, 0.294, 23.746], [0.308, 5.544, 21.791], [8.279, 2.041, 21.984], [5.51, 7.293, 23.749], [3.004, 6.52, 19.121], [0.307, 9.043, 21.79], [9.636, 3.809, 20.197], [1.801, 9.67, 19.27], [6.807, 5.539, 23.375], [5.557, 9.043, 21.791], [9.319, 7.329, 20.202], [6.886, 3.128, 18.819], [7.953, 3.789, 23.798], [10.435, 5.652, 19.699], [4.998, 8.127, 16.201], [8.852, 5.834, 15.637], [6.389, 5.377, 19.457], [7.56, 4.916, 12.049], [7.667, 1.838, 16.984], [2.624, 1.275, 11.158], [9.656, 6.822, 13.531], [5.082, 5.891, 15.529], [3.684, 7.763, 12.565], [5.977, 4.711, 13.788], [4.319, 3.626, 20.112], [2.768, 7.408, 14.91], [6.843, 0.309, 19.256], [1.266, 7.229, 19.723], [3.26, 4.523, 14.196], [9.085, 9.097, 11.495], [0.574, 0.727, 14.427]]}, "structure_after_r2SCAN": {"cell_angstrom": [10.5, 10.5, 29.0], "elements": "O Si Si O O Si Si O O Si O O Si O O O O O Si O O O O O O O O O Si O O Si O O O Si Si O O O Si O O O Si O O Si O O Si Si Si O Si O O O O Si O O Si Si Si O Si Si O O O O O O Hf O Hf Hf O O O O Hf Hf O Hf O O O O O O Hf Hf O O Hf Hf O O Hf O O Hf Hf O O O O Hf Hf O O Hf O O Hf O O O O O Hf O O Hf O Hf O Hf O O O O Hf O O O Hf O O O O Hf La O Sr O Sr Sr Sr O Sr La O O O O O O Sr", "tags": "01110100000101101000111101010101000000001111011110100011100101011101100111221122212122111222121122112212222111121121112212121211122222121122112111111111111111111", "positions_angstrom": [[0.079, 10.281, 7.553], [7.278, 1.623, 13.892], [8.331, 5.362, 10.702], [1.016, 3.837, 9.766], [1.404, 2.57, 7.349], [7.078, 3.578, 8.921], [5.028, 10.358, 6.917], [2.867, 2.865, 5.239], [10.083, 4.404, 7.573], [9.795, 4.608, 5.962], [2.537, 8.238, 8.322], [7.085, 2.006, 12.303], [1.362, 2.436, 5.728], [7.352, 7.739, 13.138], [5.14, 0.733, 10.946], [9.0, 10.304, 5.394], [8.005, 6.863, 10.139], [5.268, 10.115, 8.497], [1.043, 3.939, 8.149], [8.203, 4.44, 5.61], [8.555, 9.163, 8.951], [4.905, 5.755, 11.883], [0.822, 10.331, 12.151], [0.686, 8.943, 9.95], [4.459, 1.349, 6.614], [6.994, 10.498, 13.932], [0.972, 0.906, 5.338], [3.735, 9.228, 10.627], [0.024, 10.211, 5.916], [1.719, 4.973, 12.07], [4.045, 9.175, 6.384], [6.037, 2.063, 11.112], [6.815, 3.069, 7.393], [0.403, 8.743, 5.394], [2.076, 5.134, 7.754], [9.358, 0.05, 8.606], [3.682, 5.298, 7.976], [0.218, 3.483, 5.201], [10.279, 6.094, 5.512], [7.656, 1.917, 5.275], [4.914, 4.797, 10.624], [6.818, 8.471, 15.572], [9.891, 5.486, 11.203], [4.86, 3.227, 11.197], [0.621, 7.326, 6.135], [6.045, 4.726, 9.437], [8.704, 1.825, 14.601], [5.117, 9.793, 10.109], [6.453, 8.974, 10.53], [2.228, 7.192, 5.924], [6.622, 8.895, 13.941], [4.264, 2.882, 6.085], [7.805, 0.562, 6.139], [8.265, 0.832, 7.684], [10.362, 9.861, 11.003], [6.848, 2.216, 9.741], [8.431, 4.282, 9.462], [6.435, 10.212, 6.135], [4.238, 3.925, 7.343], [0.887, 5.173, 10.723], [4.31, 6.599, 7.223], [1.386, 6.528, 10.005], [3.308, 7.849, 6.933], [1.533, 3.976, 13.419], [1.156, 7.771, 8.986], [9.894, 0.634, 10.017], [7.058, 3.302, 5.822], [7.961, 8.461, 10.303], [3.71, 5.241, 9.608], [5.545, 3.432, 5.206], [0.199, 7.421, 7.719], [5.01, 8.845, 13.637], [0.442, 6.274, 16.159], [1.952, 10.111, 16.209], [3.581, 3.8, 22.072], [-0.301, 3.803, 23.547], [5.298, 9.134, 19.384], [0.804, 8.344, 16.124], [4.996, 5.555, 21.589], [2.466, 5.55, 21.784], [2.14, 0.299, 23.595], [3.746, 0.22, 19.951], [6.244, 2.049, 23.173], [2.642, 5.683, 15.787], [7.718, 5.55, 21.784], [6.245, 9.048, 23.173], [1.329, 1.857, 18.773], [3.519, 5.178, 17.718], [6.427, 7.673, 18.258], [7.39, 7.298, 23.596], [4.95, 3.803, 23.544], [4.993, 2.053, 21.587], [9.941, 4.54, 16.151], [0.996, 9.048, 23.174], [6.267, 2.622, 14.698], [2.498, 7.454, 17.243], [0.995, 5.549, 23.175], [3.582, 7.3, 22.074], [9.44, 8.469, 17.431], [9.466, 2.811, 17.432], [0.995, 2.049, 23.172], [-0.301, 0.303, 23.546], [0.126, 4.388, 14.174], [8.832, 3.8, 22.072], [8.831, 7.302, 22.073], [-0.302, 7.304, 23.549], [-0.256, 2.054, 21.589], [9.176, 0.345, 19.77], [1.455, 3.935, 16.531], [7.894, 7.298, 16.885], [2.512, 3.46, 18.211], [2.468, 9.049, 21.784], [1.613, 2.44, 12.998], [5.072, 1.951, 19.476], [7.39, 0.299, 23.595], [3.945, 7.378, 19.911], [-0.532, 8.938, 19.419], [1.215, 4.778, 19.141], [2.14, 7.297, 23.597], [2.467, 2.052, 21.783], [3.812, 1.916, 17.796], [7.717, 9.05, 21.784], [9.942, 2.138, 19.281], [2.141, 3.799, 23.598], [-0.298, 8.863, 14.677], [8.831, 0.301, 22.071], [8.855, 5.618, 17.783], [2.59, 0.208, 18.074], [4.224, 9.53, 17.799], [3.58, 0.301, 22.072], [4.948, 0.304, 23.545], [-0.254, 5.554, 21.59], [7.717, 2.051, 21.783], [4.948, 7.303, 23.548], [2.466, 6.53, 18.934], [-0.255, 9.053, 21.588], [9.09, 3.815, 20.0], [1.142, 9.626, 18.777], [6.246, 5.549, 23.174], [4.996, 9.053, 21.59], [8.77, 7.302, 19.999], [6.344, 3.135, 18.651], [7.391, 3.799, 23.597], [9.9, 5.638, 19.499], [4.264, 8.461, 15.779], [8.188, 5.766, 15.369], [5.794, 5.369, 19.261], [7.539, 4.938, 12.004], [7.254, 1.82, 16.884], [2.636, 1.173, 11.284], [9.508, 6.875, 13.462], [4.614, 6.162, 15.401], [3.352, 7.541, 12.322], [6.189, 5.109, 13.933], [3.765, 3.623, 19.919], [2.248, 7.484, 14.715], [6.29, 0.307, 19.11], [0.717, 7.246, 19.514], [2.835, 4.478, 14.231], [9.048, 8.99, 11.442], [0.315, 0.773, 14.352]]}, "run_times": ["melt and quench of 2 cells with the learned potential PET-MAD, 64 runs (161 atoms): 2,054 to 5,359 s each on 4 vCPUs (AMD EPYC, Intel Xeon).", "r²SCAN relaxation, 128 runs (161 atoms): 134 to 1,491 s each on 16 vCPUs (AMD EPYC, Intel Xeon).", "HSE06 single point, 4 runs (161 atoms): 350 to 534 s each on 16 vCPUs (AMD EPYC)."]}